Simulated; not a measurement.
{"formula": "SrSi2O5", "space_group": "Cmce", "property": "vacancy", "of": {"defect": "Sr vacancy", "charge": 0}, "method": {"name": "r²SCAN supercell, relaxed in a fixed cell", "program": "dft", "known_error": "In 25 pure metals the vacancy's energy was 0.3 eV from the measured one on average and up to 1.1 eV off, and five vacancies other than O's in compounds with a gap were 0.2 to 1.1 eV too low; no alloy or metallic compound was checked, and of magnetic compounds only two oxides, whose O vacancies were 0.3 and 0.9 eV too high."}, "notes": ["It is in a supercell of 128 atoms that repeats every 10.5 Å.", "In the compound the chemical potential of Sr is at most its element's, and wherever it is lower, the vacancy costs less by as much.", "Only the neutral defect was calculated, though in a crystal with a gap a charged one may cost less.", "The remaining notes are on the crystal's structure and ground state.", "The gap in r²SCAN is typically 20 to 30% too narrow, by our tests."], "caution": "Some of these results are doubtful; see the notes after them.", "structure": {"cell": {"a": 5.242, "b": 9.29, "c": 13.467}, "sites": [["Sr", "8f", 0, 0.1591, 0.0836], ["Si", "8f", 0, 0.008, 0.6381], ["Si", "8f", 0, 0.1764, 0.8172], ["O", "8e", 0.25, 0.2515, 0.25], ["O", "8f", 0, 0.0144, 0.7569], ["O", "8f", 0, 0.1626, 0.3977], ["O", "16g", 0.2455, 0.0924, 0.9066]], "relaxed_in": "r²SCAN", "starting_structure": "a measured one from the Crystallography Open Database"}, "values": {"formation_energy_with_its_atom_put_in_its_element_eV": 9.26, "the_same_with_no_atom_moved_eV": 10.7, "element_as": "fcc Sr (space group Fm-3m, ferromagnetic in r²SCAN, unlike the real metal; the moments lower that metal by about 8 meV per Sr atom)", "change_of_net_moment_muB": null}, "ground_state": {"method": "r²SCAN", "program": "dft", "energy_above_hull_meV_per_atom": 117, "magnetic_order": "none"}, "notes_on_the_results": {"notes": ["Relaxing moves the nearest atoms: 12 O by 0.05 Å outwards on average; 2 Si by 0.08 Å inwards.", "It has no moment. A state with 1.3 μB lies 0.06 eV lower in this cell. It was set aside, since it lies higher once each has its estimated correction for band filling. That estimate is rough for such a vacancy, so its moment is unsure. The crystal's gap in r²SCAN is 5.20 eV, and the vacancy leaves 2.0 holes in the valence band or near it. Electrons or holes crowd the band of so small a cell, and an estimate of that, 0.29 eV, has been taken off the energy. Even so, the vacancy's energy can lie 0.5 eV from a lone one's.", "Many real oxides, nitrides and halides trap a hole on one or two anions beside a cation's vacancy, and a functional without exact exchange tends to spread it. So such a vacancy's empty levels may lie much deeper in the gap, and nothing here shows that it is a shallow acceptor.", "A learned potential (PET-OMat) gave DFT its first guess, and found no other low minimum by pushing the atoms around this vacancy. Four further starting structures for DFT had a new bond between two of the vacancy's anions. Those gave no clearly lower form. Also relaxed: the same site from a starting structure with bonded anions, 1.48 eV higher (its largest move is O's 0.76 Å and its shortest new contact is O–O at 1.52 Å); the same site from a starting structure with bonded anions, 1.54 eV higher (its largest move is O's 1.16 Å and its shortest new contact is O–O at 1.51 Å).", "The remaining notes are on the crystal's structure and ground state.", "Learned potentials relaxed some other structures of this formula and put them higher, and DFT didn't calculate them, so one may still be lower."]}, "run_times": {"this_property": ["The learned potential PET-OMat, relaxations of a supercell with a vacancy (127 atoms, 1 defect position): 2.3 min on 16 vCPUs (AMD EPYC).", "r²SCAN relaxation in a fixed cell, 9 runs (6 k-points): from 50 s (127 atoms, 6 steps) to 2.7 min (127 atoms, spin-polarised, 7 steps) on 16 vCPUs (AMD EPYC), summing to 15 min.", "r²SCAN single point, 12 runs (127 atoms): from 34 s (6 k-points) to 82 s (6 k-points, spin-polarised) on 16 vCPUs (AMD EPYC), summing to 13 min.", "r²SCAN single point, 2 runs (32 atoms): 15 s (24 k-points) and 25 s (72 k-points) on 4 vCPUs (AMD EPYC).", "Together these used 8.1 vCPU-hours.", "Its runs, timed or not, include those on the perfect crystal, but not any shared ones behind its element's energy."]}}